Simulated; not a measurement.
{"formula": "Sc3Cu2Ga9", "space_group": "Immm", "property": "optical response and colour of a metal", "method": {"name": "r²SCAN", "program": "dft", "known_error": "In our tests on 21 metals, its reflectance near 633 nm missed the measured one by 4 percentage points in the median, but by 19 to 28 in copper, TiN and AuAl₂, and in an earlier test by 38 in VN."}, "notes": ["The spectrum is that of independent particles, without local fields or spin–orbit coupling. The free electrons' damping isn't calculated, but taken as 0.1 eV. The transitions between bands are smeared by 0.1 eV, and their lifetimes, which would smooth peaks and dips, are left out.", "A reflectance is a flat surface's at normal incidence, and the colour is that of its mirror reflection in daylight. They and ε are means over polarisations. The film is free-standing and has that mean ε, and the sunlight is AM1.5G. The sphere is far smaller than the wavelength, and a value for a range is a mean over photon energy.", "The lowest plasmon is taken as the first energy at which ε₁ rises through zero with an ε₂ under 2, or under 5 if that zero is sharp. The strongest peak of energy loss can lie far higher. Over 8 eV ε₁ often grazes zero, so the plasmon can be many eV wide, and another zero could have counted. Its energy hasn't been tested against measurement."], "structure": {"cell": {"a": 4.007, "b": 9.767, "c": 11.736}, "sites": [["Sc", "2a", 0, 0, 0], ["Sc", "4i", 0, 0, 0.3168], ["Cu", "4h", 0, 0.2082, 0.5], ["Ga", "2d", 0.5, 0, 0.5], ["Ga", "8l", 0, 0.2828, 0.1336], ["Ga", "8l", 0, 0.3748, 0.3423]], "relaxed_in": "r²SCAN", "starting_structure": "a calculated one from the Alexandria database"}, "values": {"unscreened_plasma_energy_of_free_electrons_eV": 3.8, "least_unscreened_plasma_energy_over_polarisations_eV": 3.24, "polarisation_of_plasmon_and_onset": "along a", "lowest_plasmon_eV": 14.81, "interband_onset_eV": null, "reflectance_percent": {"450 nm": 58, "550 nm": 61, "633 nm": 61, "650 nm": 61}, "permittivity_at_633_nm": {"ε1": 2.5, "ε2": 34}, "interband_ε2": {"0.5 eV": 74, "0.75 eV": 41, "1 eV": 40, "1.25 eV": 36, "1.5 eV": 31, "2 eV": 34, "3 eV": 21, "5 eV": 8.7}, "colour_CIELAB": {"L*": 82, "a*": 1, "b*": 3, "C*": 3}, "sunlight_absorbed_by_an_opaque_piece_percent": 38, "daylight_through_a_10_nm_film_percent": 15, "width_of_hyperbolic_range_eV": 0.0, "absorption_of_a_small_sphere_in_water_um2_per_um3": {"400 to 700 nm": 11, "700 to 1350 nm": 4.0}, "mean_interband_ε2_from_800_to_2500_nm": 41}, "ground_state": {"method": "r²SCAN", "program": "dft", "energy_above_hull_meV_per_atom": 26, "magnetic_order": "none"}, "notes_on_the_results": {"notes": ["The free electrons' plasma energy is 3.80 eV (4.1 along a, 4.0 along b and 3.2 along c). The plasmon is given for light polarised along a, where the crystal conducts best. That polarisation's ε₁ first rises through zero at 0.95 eV, but with an ε₂ of 33 that is too damped to count as a plasmon. The lowest zero that is sharp, or has little loss, is the plasmon at 14.81 eV.", "For light polarised along a, the ε₂ of the transitions between bands is already over 1 at 0.3 eV, the lowest energy that is looked at, so no onset is given. A clear window, in which it stays under 1 just above the plasmon, is looked for only where the plasmon lies under 5 eV.", "At 633 nm, by axis, ε is 3.4 + 34i along a, −3.4 + 25i along b and 7.6 + 43i along c. Depending on the polarisation, it reflects 61% along a, 60% along b and 63% along c, a contrast of 3 points.", "The absorption of a small sphere of it in water has no strong, clear peak between 0.5 and 5 eV, but rises to 54 μm² per μm³ by 5 eV. The sphere's plasmon needs ε₁ near −3.5 and a small ε₂.", "From 0.78 eV to 2.04 eV, ε₁ is negative for one polarisation and positive for another. But to count as hyperbolic it has to be larger in size than ε₂ in both, and no such range is 0.05 eV wide. Within that stretch it comes nearest at 1.68 eV, where ε is 11 + 28i along a, −7.4 + 31i along b and 12 + 28i along c."]}, "run_times": {"this_property": ["r²SCAN single point with independent-particle optics (14 atoms, 288 k-points, 144-point k-mesh for the optics, 180 bands, k·p interpolation between the k-points): 3.6 min on 4 vCPUs (Intel Xeon)."]}}